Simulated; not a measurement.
{"formula": "CsFeP2O7", "space_group": "P2_1/c", "property": "infrared spectrum", "method": {"name": "r²SCAN+U (U = 2.5 eV on Fe), from the harmonic vibrations at Γ and the Born charges, with those charges from Berry phases, and with the electronic permittivity in HSE06", "program": "dft", "known_error": "In our tests of r²SCAN on 200 measured infrared and Raman lines of 41 crystals, half of the frequencies were within 1.6% and nine in ten within 7%, soft ones worst, but no intensity was compared with a measurement; none of those tests was on a magnet."}, "notes": ["In our tests HSE06's electronic permittivity was 5% below the measured one in MnO, and 7 to 25% below PBEsol+U's in four oxides.", "By symmetry, the optical modes are 33Ag + 33Bg, seen in Raman spectra alone; and 32Au + 31Bu, seen in infrared spectra alone.", "Only a few kinds of bond are examined in naming a mode's motion, so it may also stretch others.", "The lines are at their harmonic, transverse frequencies. Stability away from Γ wasn't calculated. Intensities are areas, averaged over directions and for a mole of the formula as it's written. A relative one has the largest as 100, and is null where symmetry forbids the line. Brackets give the direction of the field that is absorbed. Only the main shares of the kinetic energy are given.", "The remaining notes are on the crystal's structure and ground state.", "In our tests on oxides, the gap in r²SCAN with a U missed measured ones by 0.5 eV on average, and was about as often too wide as too narrow.", "r²SCAN+U can choose the wrong magnetic order, or give one to a crystal that really has none."], "values": {"infrared_active_lines": 63, "strongest_line_cm-1": 1127, "its_intensity_km_per_mol": 2230, "total_intensity_km_per_mol": 9961, "highest_polar_longitudinal_frequency_cm-1": 1252, "lines": [{"frequency_cm-1": 43, "symmetry": "Ag", "relative_intensity": null, "raman_active": true, "kinetic_energy": "Cs 98%"}, {"frequency_cm-1": 44, "symmetry": "Bg", "relative_intensity": null, "raman_active": true, "kinetic_energy": "Cs 67%, O 28%"}, {"frequency_cm-1": 49, "symmetry": "Bu (⊥ b)", "relative_intensity": 0, "raman_active": false, "kinetic_energy": "Cs 87%"}, {"frequency_cm-1": 53, "symmetry": "Au (∥ b)", "relative_intensity": 0, "raman_active": false, "kinetic_energy": "Cs 86%"}, {"frequency_cm-1": 57, "symmetry": "Bg", "relative_intensity": null, "raman_active": true, "kinetic_energy": "Cs 75%, O 21%"}, {"frequency_cm-1": 61, "symmetry": "Ag", "relative_intensity": null, "raman_active": true, "kinetic_energy": "Cs 76%, O 16%"}, {"frequency_cm-1": 70, "symmetry": "Bg", "relative_intensity": null, "raman_active": true, "kinetic_energy": "Cs 81%, O 16%"}, {"frequency_cm-1": 75, "symmetry": "Ag", "relative_intensity": null, "raman_active": true, "kinetic_energy": "Cs 86%"}, {"frequency_cm-1": 75, "symmetry": "Au (∥ b)", "relative_intensity": 0, "raman_active": false, "kinetic_energy": "Cs 73%, O 17%"}, {"frequency_cm-1": 78, "symmetry": "Bu (⊥ b)", "relative_intensity": 0, "raman_active": false, "kinetic_energy": "Cs 74%"}, {"frequency_cm-1": 80, "symmetry": "Bg", "relative_intensity": null, "raman_active": true, "kinetic_energy": "O 67%, Fe 17%"}, {"frequency_cm-1": 85, "symmetry": "Au (∥ b)", "relative_intensity": 0, "raman_active": false, "kinetic_energy": "Cs 60%, O 30%"}, {"frequency_cm-1": 95, "symmetry": "Ag", "relative_intensity": null, "raman_active": true, "kinetic_energy": "O 52%, Cs 25%"}, {"frequency_cm-1": 97, "symmetry": "Au (∥ b)", "relative_intensity": 0, "raman_active": false, "kinetic_energy": "O 59%, P 24%"}, {"frequency_cm-1": 100, "symmetry": "Bg", "relative_intensity": null, "raman_active": true, "kinetic_energy": "Cs 52%, O 36%"}, {"frequency_cm-1": 104, "symmetry": "Au (∥ b)", "relative_intensity": 0, "raman_active": false, "kinetic_energy": "O 56%, Cs 31%"}, {"frequency_cm-1": 107, "symmetry": "Bu (⊥ b)", "relative_intensity": 1, "raman_active": false, "kinetic_energy": "Cs 63%, O 17%"}, {"frequency_cm-1": 109, "symmetry": "Ag", "relative_intensity": null, "raman_active": true, "kinetic_energy": "O 61%, P 28%", "motion": "shifts P₂O₇ groups"}, {"frequency_cm-1": 117, "symmetry": "Ag", "relative_intensity": null, "raman_active": true, "kinetic_energy": "O 56%, Fe 23%, P 18%"}, {"frequency_cm-1": 127, "symmetry": "Bg", "relative_intensity": null, "raman_active": true, "kinetic_energy": "O 65%, P 24%", "motion": "shifts P₂O₇ groups"}, {"frequency_cm-1": 128, "symmetry": "Au (∥ b)", "relative_intensity": 0, "raman_active": false, "kinetic_energy": "O 54%, P 28%, Fe 17%", "motion": "shifts P₂O₇ groups"}, {"frequency_cm-1": 139, "symmetry": "Ag", "relative_intensity": null, "raman_active": true, "kinetic_energy": "O 73%, P 19%"}, {"frequency_cm-1": 148, "symmetry": "Bg", "relative_intensity": null, "raman_active": true, "kinetic_energy": "O 68%, Fe 21%"}, {"frequency_cm-1": 154, "symmetry": "Bu (⊥ b)", "relative_intensity": 0, "raman_active": false, "kinetic_energy": "O 89%", "motion": "bends P₂O₇ groups"}, {"frequency_cm-1": 162, "symmetry": "Bg", "relative_intensity": null, "raman_active": true, "kinetic_energy": "O 64%, P 24%", "motion": "shifts P₂O₇ groups"}, {"frequency_cm-1": 162, "symmetry": "Bu (⊥ b)", "relative_intensity": 0, "raman_active": false, "kinetic_energy": "O 93%", "motion": "bends P₂O₇ groups"}, {"frequency_cm-1": 166, "symmetry": "Ag", "relative_intensity": null, "raman_active": true, "kinetic_energy": "O 79%, P 16%"}, {"frequency_cm-1": 167, "symmetry": "Au (∥ b)", "relative_intensity": 0, "raman_active": false, "kinetic_energy": "O 81%"}, {"frequency_cm-1": 177, "symmetry": "Ag", "relative_intensity": null, "raman_active": true, "kinetic_energy": "O 77%, Fe 18%"}, {"frequency_cm-1": 183, "symmetry": "Au (∥ b)", "relative_intensity": 0, "raman_active": false, "kinetic_energy": "O 81%", "motion": "bends P₂O₇ groups"}, {"frequency_cm-1": 189, "symmetry": "Bu (⊥ b)", "relative_intensity": 2, "raman_active": false, "kinetic_energy": "O 65%, P 20%", "motion": "turns P₂O₇ groups"}, {"frequency_cm-1": 194, "symmetry": "Bu (⊥ b)", "relative_intensity": 0, "raman_active": false, "kinetic_energy": "O 71%, P 23%"}, {"frequency_cm-1": 194, "symmetry": "Bg", "relative_intensity": null, "raman_active": true, "kinetic_energy": "O 47%, Fe 29%, P 23%"}, {"frequency_cm-1": 200, "symmetry": "Ag", "relative_intensity": null, "raman_active": true, "kinetic_energy": "O 55%, Fe 34%"}, {"frequency_cm-1": 208, "symmetry": "Bg", "relative_intensity": null, "raman_active": true, "kinetic_energy": "O 84%", "motion": "bends P₂O₇ groups"}, {"frequency_cm-1": 215, "symmetry": "Bg", "relative_intensity": null, "raman_active": true, "kinetic_energy": "O 49%, Fe 41%"}, {"frequency_cm-1": 216, "symmetry": "Au (∥ b)", "relative_intensity": 1, "raman_active": false, "kinetic_energy": "Fe 56%, O 39%"}, {"frequency_cm-1": 222, "symmetry": "Au (∥ b)", "relative_intensity": 0, "raman_active": false, "kinetic_energy": "O 83%", "motion": "bends P₂O₇ groups"}, {"frequency_cm-1": 222, "symmetry": "Bu (⊥ b)", "relative_intensity": 4, "raman_active": false, "kinetic_energy": "O 70%, Fe 15%", "motion": "turns P₂O₇ groups"}, {"frequency_cm-1": 226, "symmetry": "Ag", "relative_intensity": null, "raman_active": true, "kinetic_energy": "O 49%, Fe 43%"}, {"frequency_cm-1": 234, "symmetry": "Ag", "relative_intensity": null, "raman_active": true, "kinetic_energy": "O 68%, Fe 23%"}, {"frequency_cm-1": 234, "symmetry": "Bu (⊥ b)", "relative_intensity": 3, "raman_active": false, "kinetic_energy": "O 80%", "motion": "turns P₂O₇ groups"}, {"frequency_cm-1": 245, "symmetry": "Au (∥ b)", "relative_intensity": 12, "raman_active": false, "kinetic_energy": "O 47%, Fe 47%"}, {"frequency_cm-1": 256, "symmetry": "Au (∥ b)", "relative_intensity": 0, "raman_active": false, "kinetic_energy": "O 71%, Fe 22%"}, {"frequency_cm-1": 260, "symmetry": "Bg", "relative_intensity": null, "raman_active": true, "kinetic_energy": "O 48%, Fe 39%"}, {"frequency_cm-1": 262, "symmetry": "Ag", "relative_intensity": null, "raman_active": true, "kinetic_energy": "O 58%, Fe 25%, P 17%"}, {"frequency_cm-1": 263, "symmetry": "Ag", "relative_intensity": null, "raman_active": true, "kinetic_energy": "Fe 48%, O 47%"}, {"frequency_cm-1": 264, "symmetry": "Bu (⊥ b)", "relative_intensity": 18, "raman_active": false, "kinetic_energy": "O 49%, Fe 49%"}, {"frequency_cm-1": 269, "symmetry": "Bu (⊥ b)", "relative_intensity": 9, "raman_active": false, "kinetic_energy": "Fe 73%, O 23%"}, {"frequency_cm-1": 272, "symmetry": "Au (∥ b)", "relative_intensity": 0, "raman_active": false, "kinetic_energy": "O 46%, Fe 40%"}, {"frequency_cm-1": 274, "symmetry": "Bu (⊥ b)", "relative_intensity": 8, "raman_active": false, "kinetic_energy": "O 53%, Fe 38%"}, {"frequency_cm-1": 283, "symmetry": "Bg", "relative_intensity": null, "raman_active": true, "kinetic_energy": "O 71%, Fe 23%"}, {"frequency_cm-1": 290, "symmetry": "Bg", "relative_intensity": null, "raman_active": true, "kinetic_energy": "Fe 67%, O 27%"}, {"frequency_cm-1": 305, "symmetry": "Au (∥ b)", "relative_intensity": 9, "raman_active": false, "kinetic_energy": "O 83%", "motion": "bends P₂O₇ groups"}, {"frequency_cm-1": 309, "symmetry": "Bu (⊥ b)", "relative_intensity": 0, "raman_active": false, "kinetic_energy": "O 92%", "motion": "bends P₂O₇ groups"}, {"frequency_cm-1": 312, "symmetry": "Au (∥ b)", "relative_intensity": 5, "raman_active": false, "kinetic_energy": "O 91%", "motion": "bends P₂O₇ groups"}, {"frequency_cm-1": 312, "symmetry": "Ag", "relative_intensity": null, "raman_active": true, "kinetic_energy": "O 82%, Fe 16%", "motion": "bends P₂O₇ groups"}, {"frequency_cm-1": 317, "symmetry": "Bu (⊥ b)", "relative_intensity": 0, "raman_active": false, "kinetic_energy": "O 91%", "motion": "bends P₂O₇ groups"}, {"frequency_cm-1": 318, "symmetry": "Bg", "relative_intensity": null, "raman_active": true, "kinetic_energy": "O 91%", "motion": "bends P₂O₇ groups"}, {"frequency_cm-1": 331, "symmetry": "Bu (⊥ b)", "relative_intensity": 9, "raman_active": false, "kinetic_energy": "O 82%"}, {"frequency_cm-1": 343, "symmetry": "Ag", "relative_intensity": null, "raman_active": true, "kinetic_energy": "O 82%", "motion": "bends P₂O₇ groups"}, {"frequency_cm-1": 348, "symmetry": "Au (∥ b)", "relative_intensity": 0, "raman_active": false, "kinetic_energy": "O 77%", "motion": "bends P₂O₇ groups"}, {"frequency_cm-1": 351, "symmetry": "Bg", "relative_intensity": null, "raman_active": true, "kinetic_energy": "O 83%", "motion": "bends P₂O₇ groups"}, {"frequency_cm-1": 353, "symmetry": "Ag", "relative_intensity": null, "raman_active": true, "kinetic_energy": "O 88%", "motion": "bends P₂O₇ groups"}, {"frequency_cm-1": 356, "symmetry": "Bg", "relative_intensity": null, "raman_active": true, "kinetic_energy": "O 75%, P 17%", "motion": "bends P₂O₇ groups"}, {"frequency_cm-1": 370, "symmetry": "Au (∥ b)", "relative_intensity": 8, "raman_active": false, "kinetic_energy": "O 91%", "motion": "bends P₂O₇ groups"}, {"frequency_cm-1": 385, "symmetry": "Bg", "relative_intensity": null, "raman_active": true, "kinetic_energy": "O 84%", "motion": "bends P₂O₇ groups"}, {"frequency_cm-1": 392, "symmetry": "Bu (⊥ b)", "relative_intensity": 0, "raman_active": false, "kinetic_energy": "O 88%", "motion": "bends P₂O₇ groups"}, {"frequency_cm-1": 393, "symmetry": "Ag", "relative_intensity": null, "raman_active": true, "kinetic_energy": "O 80%", "motion": "bends P₂O₇ groups"}, {"frequency_cm-1": 412, "symmetry": "Bu (⊥ b)", "relative_intensity": 2, "raman_active": false, "kinetic_energy": "O 91%", "motion": "bends P₂O₇ groups"}, {"frequency_cm-1": 418, "symmetry": "Ag", "relative_intensity": null, "raman_active": true, "kinetic_energy": "O 93%", "motion": "bends P₂O₇ groups"}, {"frequency_cm-1": 419, "symmetry": "Bg", "relative_intensity": null, "raman_active": true, "kinetic_energy": "O 95%", "motion": "bends P₂O₇ groups"}, {"frequency_cm-1": 420, "symmetry": "Au (∥ b)", "relative_intensity": 0, "raman_active": false, "kinetic_energy": "O 92%", "motion": "bends P₂O₇ groups"}, {"frequency_cm-1": 462, "symmetry": "Bg", "relative_intensity": null, "raman_active": true, "kinetic_energy": "O 82%, P 18%", "motion": "bends P₂O₇ groups"}, {"frequency_cm-1": 463, "symmetry": "Bu (⊥ b)", "relative_intensity": 0, "raman_active": false, "kinetic_energy": "O 75%, P 23%", "motion": "bends P₂O₇ groups"}, {"frequency_cm-1": 466, "symmetry": "Ag", "relative_intensity": null, "raman_active": true, "kinetic_energy": "O 80%, P 17%", "motion": "bends P₂O₇ groups"}, {"frequency_cm-1": 469, "symmetry": "Au (∥ b)", "relative_intensity": 0, "raman_active": false, "kinetic_energy": "O 76%, P 19%", "motion": "bends P₂O₇ groups"}, {"frequency_cm-1": 477, "symmetry": "Au (∥ b)", "relative_intensity": 0, "raman_active": false, "kinetic_energy": "O 70%, P 29%", "motion": "bends P₂O₇ groups"}, {"frequency_cm-1": 479, "symmetry": "Bu (⊥ b)", "relative_intensity": 4, "raman_active": false, "kinetic_energy": "O 66%, P 31%", "motion": "bends P₂O₇ groups"}, {"frequency_cm-1": 496, "symmetry": "Ag", "relative_intensity": null, "raman_active": true, "kinetic_energy": "O 74%, P 25%", "motion": "bends P₂O₇ groups"}, {"frequency_cm-1": 504, "symmetry": "Bg", "relative_intensity": null, "raman_active": true, "kinetic_energy": "O 73%, P 24%", "motion": "bends P₂O₇ groups"}, {"frequency_cm-1": 526, "symmetry": "Bu (⊥ b)", "relative_intensity": 22, "raman_active": false, "kinetic_energy": "O 59%, P 38%", "motion": "bends P₂O₇ groups"}, {"frequency_cm-1": 529, "symmetry": "Ag", "relative_intensity": null, "raman_active": true, "kinetic_energy": "O 58%, P 37%", "motion": "bends P₂O₇ groups"}, {"frequency_cm-1": 533, "symmetry": "Bg", "relative_intensity": null, "raman_active": true, "kinetic_energy": "O 58%, P 39%", "motion": "bends P₂O₇ groups"}, {"frequency_cm-1": 534, "symmetry": "Au (∥ b)", "relative_intensity": 0, "raman_active": false, "kinetic_energy": "O 58%, P 38%", "motion": "bends P₂O₇ groups"}, {"frequency_cm-1": 556, "symmetry": "Ag", "relative_intensity": null, "raman_active": true, "kinetic_energy": "O 73%, P 26%", "motion": "bends P₂O₇ groups"}, {"frequency_cm-1": 563, "symmetry": "Au (∥ b)", "relative_intensity": 0, "raman_active": false, "kinetic_energy": "O 65%, P 35%", "motion": "bends P₂O₇ groups"}, {"frequency_cm-1": 564, "symmetry": "Bu (⊥ b)", "relative_intensity": 4, "raman_active": false, "kinetic_energy": "O 65%, P 32%", "motion": "bends P₂O₇ groups"}, {"frequency_cm-1": 565, "symmetry": "Bg", "relative_intensity": null, "raman_active": true, "kinetic_energy": "O 70%, P 27%", "motion": "bends P₂O₇ groups"}, {"frequency_cm-1": 575, "symmetry": "Bu (⊥ b)", "relative_intensity": 2, "raman_active": false, "kinetic_energy": "O 76%, P 22%", "motion": "bends P₂O₇ groups"}, {"frequency_cm-1": 577, "symmetry": "Au (∥ b)", "relative_intensity": 0, "raman_active": false, "kinetic_energy": "O 76%, P 21%", "motion": "bends P₂O₇ groups"}, {"frequency_cm-1": 579, "symmetry": "Bg", "relative_intensity": null, "raman_active": true, "kinetic_energy": "O 78%, P 21%", "motion": "bends P₂O₇ groups"}, {"frequency_cm-1": 584, "symmetry": "Ag", "relative_intensity": null, "raman_active": true, "kinetic_energy": "O 76%, P 21%", "motion": "bends P₂O₇ groups"}, {"frequency_cm-1": 615, "symmetry": "Bu (⊥ b)", "relative_intensity": 2, "raman_active": false, "kinetic_energy": "O 77%, P 22%", "motion": "bends P₂O₇ groups"}, {"frequency_cm-1": 617, "symmetry": "Bg", "relative_intensity": null, "raman_active": true, "kinetic_energy": "O 75%, P 22%", "motion": "bends P₂O₇ groups"}, {"frequency_cm-1": 619, "symmetry": "Au (∥ b)", "relative_intensity": 0, "raman_active": false, "kinetic_energy": "O 71%, P 25%", "motion": "bends P₂O₇ groups"}, {"frequency_cm-1": 620, "symmetry": "Ag", "relative_intensity": null, "raman_active": true, "kinetic_energy": "O 72%, P 25%", "motion": "bends P₂O₇ groups"}, {"frequency_cm-1": 741, "symmetry": "Au (∥ b)", "relative_intensity": 5, "raman_active": false, "kinetic_energy": "O 51%, P 49%", "motion": "stretches P–O symmetrically"}, {"frequency_cm-1": 748, "symmetry": "Ag", "relative_intensity": null, "raman_active": true, "kinetic_energy": "P 50%, O 50%", "motion": "stretches P–O symmetrically"}, {"frequency_cm-1": 753, "symmetry": "Bg", "relative_intensity": null, "raman_active": true, "kinetic_energy": "O 51%, P 48%", "motion": "stretches P–O symmetrically"}, {"frequency_cm-1": 755, "symmetry": "Bu (⊥ b)", "relative_intensity": 1, "raman_active": false, "kinetic_energy": "O 52%, P 47%", "motion": "stretches P–O symmetrically"}, {"frequency_cm-1": 893, "symmetry": "Bu (⊥ b)", "relative_intensity": 55, "raman_active": false, "kinetic_energy": "O 79%, P 21%", "motion": "stretches P–O antisymmetrically"}, {"frequency_cm-1": 893, "symmetry": "Bg", "relative_intensity": null, "raman_active": true, "kinetic_energy": "O 78%, P 21%", "motion": "stretches P–O antisymmetrically"}, {"frequency_cm-1": 899, "symmetry": "Au (∥ b)", "relative_intensity": 0, "raman_active": false, "kinetic_energy": "O 79%, P 21%", "motion": "stretches P–O antisymmetrically"}, {"frequency_cm-1": 900, "symmetry": "Ag", "relative_intensity": null, "raman_active": true, "kinetic_energy": "O 78%, P 22%", "motion": "stretches P–O antisymmetrically"}, {"frequency_cm-1": 1014, "symmetry": "Bu (⊥ b)", "relative_intensity": 1, "raman_active": false, "kinetic_energy": "O 96%", "motion": "stretches P–O"}, {"frequency_cm-1": 1018, "symmetry": "Au (∥ b)", "relative_intensity": 2, "raman_active": false, "kinetic_energy": "O 93%", "motion": "stretches P–O"}, {"frequency_cm-1": 1018, "symmetry": "Bg", "relative_intensity": null, "raman_active": true, "kinetic_energy": "O 97%", "motion": "stretches P–O"}, {"frequency_cm-1": 1018, "symmetry": "Ag", "relative_intensity": null, "raman_active": true, "kinetic_energy": "O 94%", "motion": "stretches P–O"}, {"frequency_cm-1": 1051, "symmetry": "Au (∥ b)", "relative_intensity": 40, "raman_active": false, "kinetic_energy": "O 61%, P 39%", "motion": "stretches P–O antisymmetrically"}, {"frequency_cm-1": 1051, "symmetry": "Ag", "relative_intensity": null, "raman_active": true, "kinetic_energy": "O 59%, P 41%", "motion": "stretches P–O antisymmetrically"}, {"frequency_cm-1": 1051, "symmetry": "Bu (⊥ b)", "relative_intensity": 6, "raman_active": false, "kinetic_energy": "O 74%, P 26%", "motion": "stretches P–O"}, {"frequency_cm-1": 1056, "symmetry": "Au (∥ b)", "relative_intensity": 18, "raman_active": false, "kinetic_energy": "O 73%, P 27%", "motion": "stretches P–O"}, {"frequency_cm-1": 1058, "symmetry": "Ag", "relative_intensity": null, "raman_active": true, "kinetic_energy": "O 67%, P 33%", "motion": "stretches P–O"}, {"frequency_cm-1": 1063, "symmetry": "Bg", "relative_intensity": null, "raman_active": true, "kinetic_energy": "O 78%, P 22%", "motion": "stretches P–O"}, {"frequency_cm-1": 1071, "symmetry": "Bu (⊥ b)", "relative_intensity": 29, "raman_active": false, "kinetic_energy": "O 62%, P 38%", "motion": "stretches P–O antisymmetrically"}, {"frequency_cm-1": 1072, "symmetry": "Bg", "relative_intensity": null, "raman_active": true, "kinetic_energy": "O 59%, P 41%", "motion": "stretches P–O antisymmetrically"}, {"frequency_cm-1": 1076, "symmetry": "Au (∥ b)", "relative_intensity": 38, "raman_active": false, "kinetic_energy": "O 67%, P 33%", "motion": "stretches P–O"}, {"frequency_cm-1": 1084, "symmetry": "Ag", "relative_intensity": null, "raman_active": true, "kinetic_energy": "O 63%, P 36%", "motion": "stretches P–O antisymmetrically"}, {"frequency_cm-1": 1094, "symmetry": "Bg", "relative_intensity": null, "raman_active": true, "kinetic_energy": "O 61%, P 38%", "motion": "stretches P–O antisymmetrically"}, {"frequency_cm-1": 1096, "symmetry": "Bu (⊥ b)", "relative_intensity": 14, "raman_active": false, "kinetic_energy": "O 61%, P 38%", "motion": "stretches P–O antisymmetrically"}, {"frequency_cm-1": 1112, "symmetry": "Ag", "relative_intensity": null, "raman_active": true, "kinetic_energy": "O 67%, P 33%", "motion": "stretches P–O"}, {"frequency_cm-1": 1127, "symmetry": "Bu (⊥ b)", "relative_intensity": 100, "raman_active": false, "kinetic_energy": "O 61%, P 39%", "motion": "stretches P–O antisymmetrically"}, {"frequency_cm-1": 1128, "symmetry": "Au (∥ b)", "relative_intensity": 0, "raman_active": false, "kinetic_energy": "O 59%, P 40%", "motion": "stretches P–O antisymmetrically"}, {"frequency_cm-1": 1131, "symmetry": "Bg", "relative_intensity": null, "raman_active": true, "kinetic_energy": "O 59%, P 41%", "motion": "stretches P–O antisymmetrically"}, {"frequency_cm-1": 1138, "symmetry": "Ag", "relative_intensity": null, "raman_active": true, "kinetic_energy": "O 63%, P 37%", "motion": "stretches P–O antisymmetrically"}, {"frequency_cm-1": 1214, "symmetry": "Bg", "relative_intensity": null, "raman_active": true, "kinetic_energy": "O 61%, P 39%", "motion": "stretches P–O antisymmetrically"}, {"frequency_cm-1": 1219, "symmetry": "Bu (⊥ b)", "relative_intensity": 4, "raman_active": false, "kinetic_energy": "O 62%, P 38%", "motion": "stretches P–O antisymmetrically"}, {"frequency_cm-1": 1235, "symmetry": "Au (∥ b)", "relative_intensity": 1, "raman_active": false, "kinetic_energy": "O 63%, P 37%", "motion": "stretches P–O antisymmetrically"}]}, "structure": {"cell": {"a": 7.712, "b": 9.997, "c": 8.43, "beta": 104.81}, "sites": [["Cs", "4e", 0.1961, 0.2049, 0.0389], ["Fe", "4e", 0.2402, 0.6008, 0.2585], ["P", "4e", 0.1317, 0.5925, 0.8341], ["P", "4e", 0.4234, 0.6258, 0.6815], ["O", "4e", 0.0117, 0.5005, 0.2651], ["O", "4e", 0.0941, 0.7349, 0.77], ["O", "4e", 0.1584, 0.5805, 0.0164], ["O", "4e", 0.3178, 0.5465, 0.7963], ["O", "4e", 0.3183, 0.6007, 0.5068], ["O", "4e", 0.3893, 0.0665, 0.7732], ["O", "4e", 0.433, 0.7273, 0.2322]], "relaxed_in": "r²SCAN+U (U = 2.5 eV on Fe)", "starting_structure": "a measured one from the Crystallography Open Database"}, "ground_state": {"method": "r²SCAN+U", "program": "dft", "energy_above_hull_meV_per_atom": 0, "magnetic_order": "antiferromagnetic"}, "notes_on_the_results": {"notes": ["The Born charges, as means over directions and each element's atoms, are 1.38 for Cs, 4.11 for Fe, 3.95 for P and −1.91 for O. A line's dipole needn't follow from the mean Born charges, since their principal values run from 3.16 to 4.62 for P and from −3.57 to −1.00 for O."]}, "run_times": {"this_property": ["r²SCAN+U finite-difference Γ-point phonons with their ground state (44 atoms, 24 k-points, spin-polarised): 54 min on 16 vCPUs (Intel Xeon).", "r²SCAN+U single point with Berry-phase polarisation, 67 runs (44 atoms, 48 k-points, spin-polarised): 43 s to 2.5 min each on 16 vCPUs, summing to 1.7 h.", "HSE06 single point (44 atoms, 8 k-points, spin-polarised): 2.6 min on 16 vCPUs (Intel Xeon).", "HSE06 DFPT permittivity and Born charges with their ground state (44 atoms, 8 k-points, further k-points of its own for the field's response, spin-polarised): 20 min on 32 vCPUs (Intel Xeon).", "Together these used 52 vCPU-hours."]}}